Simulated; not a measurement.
{"formula": "KNdPdO3", "space_group": "C2/m", "property": "electric field gradients and quadrupole couplings", "method": {"name": "r²SCAN", "program": "our DFT code", "known_error": "In our tests on 74 crystals, 83 quadrupole couplings of various elements lay typically 10% from the measured ones, and within 25% four times in five, though small ones can be far off."}, "notes": ["The gradients are for atoms at rest. Vzz is the tensor's principal value of largest size. A coupling is the size of eQVzz/h, for the isotope's tabulated quadrupole moment Q (Stone, IAEA, INDC(NDS)-0833, 2021). A site's number counts its element's sites in the structure's order.", "Any hyperfine field from the 4f moments of Nd is left out.", "The remaining notes are on the crystal's structure and ground state.", "Nd is calculated as trivalent, with its 4f electrons held in the core, so their moment and levels are left out. Its PAW file is pslibrary's, regenerated with an added f projector that was set by agreement with VASP."], "caution": "The crystal's structure or ground state is in some doubt; see the notes after the results.", "values": {"sites": {"K": {"Vzz_1e21_V_per_m2": -0.97, "asymmetry": 0.25, "Vzz_axis": "at 62° to its shortest bond (to O)", "isotope": "39K", "quadrupole_coupling_size_MHz": 1.42, "highest_NQR_line_MHz": 0.717}, "Nd": {"Vzz_1e21_V_per_m2": null}, "Pd": {"Vzz_1e21_V_per_m2": null}, "O1": {"Vzz_1e21_V_per_m2": 13.7, "asymmetry": 0.24, "isotope": "17O", "quadrupole_coupling_size_MHz": 8.46, "highest_NQR_line_MHz": 2.51}, "O2": {"Vzz_1e21_V_per_m2": 7.36, "asymmetry": 0.0, "isotope": "17O", "quadrupole_coupling_size_MHz": 4.56, "highest_NQR_line_MHz": 1.37}, "O3": {"Vzz_1e21_V_per_m2": 10.1, "asymmetry": 0.05, "isotope": "17O", "quadrupole_coupling_size_MHz": 6.23, "highest_NQR_line_MHz": 1.87}}}, "structure": {"cell": {"a": 13.262, "b": 3.95, "c": 7.407, "beta": 105.07}, "sites": [["K", "4i", 0.1428, 0, 0.0648], ["Nd", "4i", 0.1495, 0, 0.5794], ["Pd", "4i", 0.4937, 0, 0.7268], ["O", "4i", 0.0063, 0, 0.3051], ["O", "4i", 0.3322, 0, 0.6346], ["O", "4i", 0.348, 0, 0.2188]], "relaxed_in": "r²SCAN", "starting_structure": "a measured one from the Crystallography Open Database"}, "ground_state": {"method": "r²SCAN", "program": "our DFT code", "energy_above_hull_meV_per_atom": 0, "magnetic_order_without_4f_moments": "none"}, "notes_on_the_results": {"notes": ["In 10²¹ V/m², Vzz comes out as −6.73 (asymmetry 0.76) at Nd. That isn't given as a value, since the 4f electrons are frozen as a round shell, which leaves out their own gradient.", "In 10²¹ V/m², Vzz comes out as −7.72 (asymmetry 0.38) at Pd. That isn't given as a value, since it's what is left of large parts that cancel, on which our codes have disagreed.", "The remaining notes are on the crystal's structure and ground state.", "In our tests on compounds of Rh, Ir, Pd, Pt or Au with oxygen or a halogen, so narrow a gap in r²SCAN was typically 45 to 65% narrower than HSE06's, which may itself be too wide."]}, "run_times": {"this_property": ["Our DFT code, r²SCAN single point with electric field gradients (12 atoms, 225 k-points): 18 s on 4 vCPUs (AMD EPYC)."]}}